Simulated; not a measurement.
{"formula": "Y11Ni4Zn9", "space_group": "Cmmm", "property": "plasma frequency and Fermi velocity", "method": {"name": "r²SCAN", "program": "The DFT code and BoltzTraP2 26.3.1", "known_error": "In our tests on 28 metals, its plasma frequencies missed the measured ones by 13% in the median and were mostly too high, most of all in the magnets Fe and FeSn, at 1.7 and 2.6 times the measured."}, "notes": ["BoltzTraP2 interpolated the bands from 1350 irreducible k-points. The sums over the Fermi surface are at 300 K, without spin–orbit coupling. The plasma frequency is Drude's, unscreened. All electrons are taken to have one mean free path λ, which isn't calculated. Correlations that make electrons heavier are left out."], "values": {"plasma_frequency_eV": 2.55, "rms_fermi_velocity_1e5_m_per_s": 2.68, "resistivity_times_mean_free_path_1e-16_ohm_m2": 23.3, "lowest_plasma_frequency_eV": 1.72, "highest_plasma_frequency_eV": 3.68, "resistivity_times_mean_free_path_along_best_axis_1e-16_ohm_m2": 13.4, "resistivity_times_mean_free_path_along_worst_axis_1e-16_ohm_m2": 38.3}, "structure": {"cell": {"a": 13.82, "b": 20.715, "c": 3.506}, "sites": [["Y", "2a", 0, 0, 0], ["Y", "4g", 0.3041, 0, 0], ["Y", "4i", 0, 0.1687, 0], ["Y", "4i", 0, 0.3727, 0], ["Y", "8p", 0.2432, 0.1699, 0], ["Ni", "8q", 0.1525, 0.3991, 0.5], ["Zn", "2c", 0.5, 0, 0.5], ["Zn", "8q", 0.1005, 0.2683, 0.5], ["Zn", "8q", 0.148, 0.0693, 0.5]], "relaxed_in": "r²SCAN", "starting_structure": "a calculated one from the Alexandria database"}, "ground_state": {"method": "r²SCAN", "program": "dft", "energy_above_hull_meV_per_atom": 15, "magnetic_order": "none"}, "notes_on_the_results": {"notes": ["The plasma frequency is 3.68 eV along c, 1.73 along b and 1.72 along a, with a root mean square of 2.55. On their own k-mesh, these sums have 0.72 states per eV and atom at the Fermi level.", "The resistivity times λ is 13.4 × 10⁻¹⁶ Ω m² along c, 35.7 along b and 38.3 along a, with a harmonic mean of 23.3."]}, "run_times": {"this_property": ["r²SCAN single point with band energies, 10 runs (24 atoms, 108 k-points): from 20 s (bands at 36 k-points) to 2.8 min (bands at 320 k-points) on 16 vCPUs (AMD EPYC), summing to 15 min.", "BoltzTraP2, band interpolation and Boltzmann transport, 5 runs (24 atoms, 16 bands): from 3 s (90 irreducible k-points) to 24 s (1,350 irreducible k-points) on 4 vCPUs (Intel Xeon), summing to 40 s.", "Together these used 3.9 vCPU-hours."]}}